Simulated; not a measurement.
{"formula": "C4H7Cl3O", "space_group": "P2_1/c", "property": "orbital make-up of the electronic states", "method": {"name": "r²SCAN+rVV10, with Löwdin's projections of the states", "program": "our DFT code", "known_error": "In our tests on 61 crystals, our DFT code and VASP agreed within 0.05 eV on a centre and 1 point on a share nine times in ten, but another choice of orbitals often changes a share by 10 to 60% of itself, and typically moves a centre by 0.1 eV, or by 0.3 for an early metal's d and 0.7 for a metal's p."}, "notes": ["Our DFT code projects the states on free atoms' orbitals, made orthogonal by Löwdin's method, and our own script averages over energy, so counts and shares are approximate.", "A shell's centre is the mean energy of the middle 80% of its filled states, over all its element's atoms, and its marks are the means around their 10% and 90% points. Its count includes its share of the bonds, so a formally empty shell has one too.", "What a shell has below the lowest energy that is counted, as in the 2s bands of N, O and F, is left out, so its count can be short.", "Energies are from the valence-band top, and states are counted down to −12 eV. A shell may have gaps between its marks, so its centre is a mean and needn't be a level. Weight in a distant band can pull a mark far out, and the centre too.", "The shares of the highest filled and the lowest empty state are means over any states that are degenerate with them. Those within 0.3 eV can differ, since a flatter band nearby can outweigh that state.", "The remaining notes are on the crystal's structure and ground state.", "In a crystal of molecules, the gap in r²SCAN+rVV10 was typically 35 to 45% narrower than by G₀W₀ in our tests."], "caution": "Some of these results are doubtful; see the notes after them.", "values": {"filled_shells": {"C 2p": {"electrons_per_atom": 2.7, "centre_eV": -5.09, "lower_mark_eV": -7.1, "upper_mark_eV": -2.7}, "H 1s": {"electrons_per_atom": 0.6, "centre_eV": -4.8, "lower_mark_eV": -8.0, "upper_mark_eV": -2.9}, "O 2p": {"electrons_per_atom": 4.6, "centre_eV": -3.13, "lower_mark_eV": -6.5, "upper_mark_eV": -0.1}, "Cl 3p": {"electrons_per_atom": 5.1, "centre_eV": -3.12, "lower_mark_eV": -6.6, "upper_mark_eV": -1.7}}, "shares_within_0.3_eV_of_the_valence_band_top_percent": {"O 2p": 70, "C 2p": 23, "H 1s": 2, "Cl 3p": 1, "the rest": 4}, "shares_within_0.3_eV_of_the_conduction_band_bottom_percent": {"Cl 3p": 39, "C 2p": 16, "H 1s": 4, "O 2p": 3, "the rest": 38}, "shares_of_the_highest_filled_state_percent": {"O 2p": 69, "C 2p": 26, "H 1s": 2, "Cl 3p": 1, "the rest": 3}, "shares_of_the_lowest_empty_state_percent": {"Cl 3p": 42, "C 2p": 13, "H 1s": 3, "O 2p": 1, "the rest": 42}}, "structure": {"cell": {"a": 5.769, "b": 13.119, "c": 11.258, "beta": 119.79}, "sites": [["C", "4e", 0.1204, 0.1874, 0.0557], ["C", "4e", 0.1005, 0.0117, 0.7701], ["C", "4e", 0.1381, 0.5094, 0.8716], ["C", "4e", 0.3699, 0.0116, 0.7804], ["H", "4e", 0.1073, 0.1049, 0.0479], ["H", "4e", 0.1277, 0.5722, 0.9328], ["H", "4e", 0.1364, 0.0615, 0.4224], ["H", "4e", 0.322, 0.5143, 0.8674], ["H", "4e", 0.3891, 0.5569, 0.2302], ["H", "4e", 0.387, 0.0769, 0.7249], ["H", "4e", 0.5292, 0.014, 0.8867], ["O", "4e", 0.0752, 0.0127, 0.8714], ["Cl", "4e", 0.1402, 0.2236, 0.212], ["Cl", "4e", 0.1707, 0.7381, 0.5856], ["Cl", "4e", 0.4099, 0.2271, 0.0517]], "relaxed_in": "r²SCAN+rVV10", "starting_structure": "a measured one from the Crystallography Open Database"}, "ground_state": {"method": "r²SCAN+rVV10", "program": "our DFT code", "energy_above_hull_meV_per_atom": 195, "magnetic_order": "none"}, "notes_on_the_results": {"notes": ["The rest of the states lies in shells that aren't named, such as most elements' outer s, or in no orbital, as between the atoms. At the lowest empty state it is so large that the named shells are a poor description.", "The remaining notes are on the crystal's structure and ground state.", "Its volume ends 8% smaller than in the measured structure from which it began. The calculation leaves out thermal and zero-point expansion."]}, "run_times": {"this_property": ["Our DFT code, r²SCAN+rVV10 single point with density of states (60 atoms, 45 k-points, 300-point k-mesh for the density of states): 2.7 min on 16 vCPUs (Intel Xeon)."]}}